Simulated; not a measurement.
{"formula": "SnWO4", "space_group": "P2_1/c", "property": "electric field gradients and quadrupole couplings", "method": {"name": "r²SCAN", "program": "dft", "known_error": "In our tests on 74 crystals, 83 quadrupole couplings of various elements lay typically 10% from the measured ones, and within 25% four times in five, though small ones can be far off."}, "notes": ["The gradients are for atoms at rest. Vzz is the tensor's principal value of largest size. A coupling is the size of eQVzz/h, for the isotope's tabulated quadrupole moment Q (Stone, IAEA, INDC(NDS)-0833, 2021). A site's number counts its element's sites in the structure's order.", "Spin–orbit coupling is left out, which can move the gradients at and beside Sn and W. In our tests it moved some heavy elements' by next to nothing, and Bi's in Bi₂Se₃ by over half.", "We haven't compared a gradient at W with measurement, so the known error doesn't cover it.", "The remaining notes are on the crystal's structure and ground state.", "The gap in r²SCAN is typically 20 to 30% too narrow, by our tests."], "caution": "Some of these results are doubtful; see the notes after them.", "values": {"sites": {"Sn": {"Vzz_1e21_V_per_m2": -16.4, "asymmetry": 0.12}, "W": {"Vzz_1e21_V_per_m2": -16.9, "asymmetry": 0.35}, "O1": {"Vzz_1e21_V_per_m2": 1.84, "asymmetry": 0.21, "Vzz_axis": "at 43° to its shortest bond (to W)", "isotope": "17O", "quadrupole_coupling_size_MHz": 1.14, "highest_NQR_line_MHz": 0.338}, "O2": {"Vzz_1e21_V_per_m2": 1.94, "asymmetry": 0.4, "Vzz_axis": "along b", "isotope": "17O", "quadrupole_coupling_size_MHz": 1.2, "highest_NQR_line_MHz": 0.349}, "O3": {"Vzz_1e21_V_per_m2": -5.28, "asymmetry": 0.96, "Vzz_axis": "at 85° to its shortest bond (to W)", "isotope": "17O", "quadrupole_coupling_size_MHz": 3.27, "highest_NQR_line_MHz": 0.871}, "O4": {"Vzz_1e21_V_per_m2": 2.56, "asymmetry": 0.43, "Vzz_axis": "at 62° to its shortest bond (to W)", "isotope": "17O", "quadrupole_coupling_size_MHz": 1.59, "highest_NQR_line_MHz": 0.46}}}, "structure": {"cell": {"a": 5.467, "b": 4.932, "c": 13.456, "beta": 104.78}, "sites": [["Sn", "4e", 0.1793, 0.2396, 0.1568], ["W", "4e", 0.3775, 0.2427, 0.9253], ["O", "4e", 0.0769, 0.1072, 0.371], ["O", "4e", 0.2753, 0.5471, 0.4927], ["O", "4e", 0.4032, 0.0558, 0.5701], ["O", "4e", 0.4225, 0.0958, 0.8082]], "relaxed_in": "r²SCAN", "starting_structure": "a guess, made by putting other elements into another crystal's structure, and relaxing or resizing it with learned potentials"}, "ground_state": {"method": "r²SCAN", "program": "dft", "energy_above_hull_meV_per_atom": 26, "magnetic_order": "none"}, "notes_on_the_results": {"notes": ["By Löwdin's projections, O2's p orbital along the axis of Vzz holds 1.59 electrons, and the two across it 1.65 each on average; O3's p orbital along the axis of Vzz holds 1.76 electrons, and the two across it 1.62 each on average; O4's p orbital along the axis of Vzz holds 1.57 electrons, and the two across it 1.64 each on average. These counts move charge from anions to cations, so they compare only between sites with like neighbours, and to about 0.03 electron. In our tests an imbalance of under 0.2 electron followed the gradient poorly.", "Where the asymmetry is near 1, Vzz's sign and axis say little.", "The remaining notes are on the crystal's structure and ground state.", "Another structure of this formula, a measured one (COD 9007595) in space group Pnna, lies 24 meV per atom below the crystal."]}, "run_times": {"this_property": ["r²SCAN single point with electric field gradients (24 atoms, 120 k-points): 13 s on 16 vCPUs (AMD EPYC).", "r²SCAN single point (24 atoms, 120 k-points): 14 s on 16 vCPUs (AMD EPYC).", "Together these used 7.2 vCPU-minutes."]}}